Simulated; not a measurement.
{"formula": "Ba2InSbSe5", "space_group": "Cmc2_1", "property": "relaxed structure and ground state", "method": {"name": "PBE", "program": "dft", "in_general": "The crystal is relaxed with density functional theory in a plane-wave PAW code, using PBE, a GGA functional, with spin. DFT starts from a learned potential's guess (PET-MAD or PET-OMat) where that lies near the starting structure, and from the starting structure too where the guess goes far. A few collinear magnetic orders are tried wherever a moment survives, and the relaxation keeps the starting symmetry unless such an order lowers it. All this is at 0 K, for perfectly ordered crystals, without zero-point energy, spin–orbit coupling, a Hubbard U or long-range dispersion forces."}, "structure": {"cell": {"a": 4.34, "b": 19.343, "c": 13.302}, "sites": [["Ba", "4a", 0, 0.1135, 0], ["Ba", "4a", 0, 0.1289, 0.3769], ["In", "4a", 0, 0.4384, 0.2396], ["Sb", "4a", 0, 0.2175, 0.6632], ["Se", "4a", 0, 0.0458, 0.6269], ["Se", "4a", 0, 0.2823, 0.0214], ["Se", "4a", 0, 0.3104, 0.3178], ["Se", "4a", 0, 0.3537, 0.6857], ["Se", "4a", 0, 0.4971, 0.9098]], "relaxed_in": "PBE", "starting_structure": "a measured one from the Crystallography Open Database", "before_relaxation": {"space_group": "Cmc2_1", "cell": {"a": 4.305, "b": 18.968, "c": 13.034}, "sites": [["Ba", "4a", 0, 0.1133, 0], ["Ba", "4a", 0, 0.128, 0.3789], ["In", "4a", 0, 0.4389, 0.238], ["Sb", "4a", 0, 0.2205, 0.6642], ["Se", "4a", 0, 0.0442, 0.6281], ["Se", "4a", 0, 0.2834, 0.0225], ["Se", "4a", 0, 0.3099, 0.3173], ["Se", "4a", 0, 0.3561, 0.6868], ["Se", "4a", 0, 0.4982, 0.9101]]}}, "values": {"volume_Å3_per_atom": 31.02, "density_g_per_cm3": 5.39, "formation_energy_eV_per_atom": -1.195, "band_gap_eV": 0.8, "least_direct_gap_eV": 1.21, "magnetic_order": "none"}, "measured": ["Measured at 153 K: a = 4.305 Å, b = 18.968 Å and c = 13.034 Å (Hao et al., Journal of Solid State Chemistry, 2012; COD 1562734). The relaxed volume is 4.9% larger. In the measured cell, the relaxed fractional coordinates put every atom within 0.06 Å of its measured place."], "notes_on_the_results": {"notes": ["Relaxed Ba₂InSbSe₅: space group Cmc2_1, 18 atoms in the primitive cell, 31.02 Å³ per atom, 5.39 g/cm³", "Neighbours: Ba1 and Ba2 have 8 Se at 3.28 to 3.69 Å. In has 4 Se (1 at 2.58, 2 at 2.66 and 1 at 2.69 Å) [InSe₄ tetrahedron, angles 96 to 116°]. Sb has 6 Se at 2.65 to 3.36 Å. Se1 has 2 In at 2.66 Å (110° apart), 1 Sb at 3.36 Å and 2 Ba at 3.51 and 3.69 Å. Se2 has 2 Sb at 2.87 Å (98° apart) and 3 Ba (1 at 3.28 and 2 at 3.37 Å). Se3 has 1 In at 2.69 Å, 2 Sb at 3.04 Å and 3 Ba (2 at 3.57 and 1 at 3.60 Å). Se4 has 1 Sb at 2.65 Å and 4 Ba (2 at 3.35 and 2 at 3.36 Å). Se5 has 1 In at 2.58 Å and 4 Ba (2 at 3.29 and 2 at 3.35 Å). The shortest In–Sb distance is 3.85 Å.", "Formation energy: −1.195 eV per atom, from bcc Ba (space group Im-3m), tetragonal In (space group I4/mmm), rhombohedral Sb (space group R-3m) and trigonal Se (space group P3_121).", "Magnetism: no moments survive from a start with parallel spins.", "Band gap (PBE): 0.80 eV, indirect, from a point near k = (0.27, 0.98, 0) to Γ. The least direct gap is 1.21 eV, at Γ. Here k is in the reciprocal axes of the conventional cell."]}, "run_times": {"this_calculation": ["PBE single point, 2 runs (18 atoms): 73 s (20 k-points, spin-polarised) and 2.5 min (80 k-points) on 4 vCPUs (Intel Xeon).", "PBE relaxation (18 atoms, 40 k-points, 7 steps): 17 s on 16 vCPUs (AMD EPYC).", "PBE single point with band energies (18 atoms, 80 k-points, bands at 51 k-points): 27 s on 16 vCPUs (AMD EPYC).", "PBE single point with band energies, 2 runs (18 atoms, 80 k-points): 2.1 min (bands at 15 k-points) and 2.3 min (bands at 11 k-points) on 4 vCPUs (Intel Xeon).", "Together these used 44 vCPU-minutes."]}}